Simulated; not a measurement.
{"material": "amorphous Ca₂Ga₂O₅ on Si", "family": "amorphous insulators on silicon, germanium and other cubic channels", "design": {"channel": "Si", "host": "Ga", "guest": "Ca", "share": 0.5, "nitrogen": 0}, "what": "one periodic stack of amorphous Ca₂Ga₂O₅ and Si(001), with two interfaces", "formula": "Ca28Ga28O86Si88", "method": "A stack is periodic, with two abrupt interfaces on Si(001), and has no native oxide, interlayer, hydrogen or fixed charge. The insulator has just enough extra anions to take the electrons of the faces' cut bonds. The insulator was melted and quenched between the faces by the learned potential PET-MAD, with every mass set to 25 u, under restraints that keep the channel whole, its back bonds free of anions, the anions apart and the film unpolarised. Then r²SCAN relaxed it for up to about eight steps at one k-point, with the channel's inner planes held, and lined up the two sides by the potentials at their atoms. The insulator's edges are medians over 6 cells of the glass alone, which PET-MAD quenched and r²SCAN relaxed. They are from PBE0 with 1/ε∞ of exact exchange, in one snapshot of PET-MAD's zero-point and 300 K vibrations. The channel's edges are HSE06's at r²SCAN's lattice, with the valence edge raised as spin–orbit coupling raises r²SCAN's. The code is our DFT code, but for the channel's lattice and spin–orbit shift and the glass's ε∞, which are VASP's.", "check_against_measurements": {"summary": "This method failed its check, against internal photoemission from one group on 12 channels and photoemission from seven groups on silicon. Between channels, a change in the insulator's conduction edge over the channel's valence edge was 0.68 eV off (root mean square), where 0.5 was allowed and predicting no change gives 0.70. A change of insulator was 0.69 eV off for electrons, against 0.64, and 0.87 for holes, against 0.92. Without silica, both were about twice as far off as predicting no change. Against internal photoemission, the conduction edges of insulators other than silica lay 0.5 eV too low on silicon, on average, and 0.5 eV too high on germanium. Barriers for holes were 0.7 eV too high on average, and Al₂O₃'s and HfO₂'s on silicon 0.9 to 2.3 eV too high. Nine of the alloy channels weren't compared, SiGe among them. The channel's gap, which the barrier for electrons subtracts, is unchecked, as are the density, the permittivity and the bonds.", "properties": {}}, "caveats": ["The potential feels no long-range field, and it sets where the ions near the interface end up, and so the interface's dipole. Melting eight pairs again in r²SCAN moved their mean barriers by up to 0.7 eV, and the standard errors leave that out.", "A stack has a gap if r²SCAN gives it over 0.3 eV at its one k-point. The others are averaged in, and the mean is unsound if they are the majority.", "By our own rule, a cell is partly crystallised if its cations' strongest Bragg peak is over half a perfect crystal's. Glassy ones have 0.15 to 0.4 of it, and some lie between.", "The hybrid's gaps of these glasses can miss those of real films by about 2 eV either way. Silica's is 9.9 eV against a measured 8.9 (Afanas'ev and Stesmans, 2000)."], "this_stack": {"electron_barrier_ev": 0.683, "hole_barrier_ev": 3.52, "r2scan_gap_at_one_k_point_ev": 1.235}, "mean_of_all_stacks": {"electron_barrier_ev": 0.701, "hole_barrier_ev": 3.503, "percent_with_a_gap": 100.0}, "partly_crystallised": false, "strongest_bragg_peak_of_the_cations": 0.162, "mean_atom_of_the_channel_faces": {"bonds_to_insulator_anions": 2.0, "bonds_to_insulator_cations": 0.0, "bonds_along_the_face": 0.0, "share_with_under_four_bonds": 0.0}, "largest_force_left_ev_angstrom": 0.064, "quench_ps": 14.1, "structure_from_learned_potential": {"lattice_angstrom": [[10.88, 0.0, 0.0], [0.0, 10.88, 0.0], [0.0, 0.0, 32.685]], "sites_fractional": [["Si", 0.0275, 0.0243, 0.4111], ["Si", 0.2469, 0.2309, 0.4142], ["Si", 0.9929, 0.4743, 0.4196], ["Si", 0.2915, 0.7666, 0.4164], ["Si", 0.4896, 0.9773, 0.4131], ["Si", 0.7825, 0.2695, 0.4198], ["Si", 0.525, 0.5112, 0.4227], ["Si", 0.7231, 0.7286, 0.4217], ["Si", 0.1333, 0.3761, 0.3754], ["Si", 0.3841, 0.1225, 0.3728], ["Si", 0.1336, 0.8672, 0.3769], ["Si", 0.3891, 0.6189, 0.376], ["Si", 0.6343, 0.3754, 0.3787], ["Si", 0.8772, 0.1283, 0.374], ["Si", 0.6283, 0.8649, 0.3739], ["Si", 0.8776, 0.6239, 0.3815], ["Si", 0.0036, 0.2534, 0.3327], ["Si", 0.2507, 0.9986, 0.3329], ["Si", 0.9995, 0.7475, 0.3359], ["Si", 0.2543, 0.5034, 0.3339], ["Si", 0.5071, 0.2547, 0.3342], ["Si", 0.7504, 0.9991, 0.3339], ["Si", 0.5015, 0.7475, 0.3319], ["Si", 0.754, 0.5028, 0.3352], ["Si", 0.125, 0.125, 0.2913], ["Si", 0.375, 0.375, 0.2913], ["Si", 0.125, 0.625, 0.2913], ["Si", 0.375, 0.875, 0.2913], ["Si", 0.625, 0.125, 0.2913], ["Si", 0.875, 0.375, 0.2913], ["Si", 0.625, 0.625, 0.2913], ["Si", 0.875, 0.875, 0.2913], ["Si", 0.0, 0.0, 0.2496], ["Si", 0.25, 0.25, 0.2496], ["Si", 0.0, 0.5, 0.2496], ["Si", 0.25, 0.75, 0.2496], ["Si", 0.5, 0.0, 0.2496], ["Si", 0.75, 0.25, 0.2496], ["Si", 0.5, 0.5, 0.2496], ["Si", 0.75, 0.75, 0.2496], ["Si", 0.125, 0.375, 0.208], ["Si", 0.375, 0.125, 0.208], ["Si", 0.125, 0.875, 0.208], ["Si", 0.375, 0.625, 0.208], ["Si", 0.625, 0.375, 0.208], ["Si", 0.875, 0.125, 0.208], ["Si", 0.625, 0.875, 0.208], ["Si", 0.875, 0.625, 0.208], ["Si", 0.0, 0.25, 0.1664], ["Si", 0.25, 0.0, 0.1664], ["Si", 0.0, 0.75, 0.1664], ["Si", 0.25, 0.5, 0.1664], ["Si", 0.5, 0.25, 0.1664], ["Si", 0.75, 0.0, 0.1664], ["Si", 0.5, 0.75, 0.1664], ["Si", 0.75, 0.5, 0.1664], ["Si", 0.125, 0.125, 0.1248], ["Si", 0.375, 0.375, 0.1248], ["Si", 0.125, 0.625, 0.1248], ["Si", 0.375, 0.875, 0.1248], ["Si", 0.625, 0.125, 0.1248], ["Si", 0.875, 0.375, 0.1248], ["Si", 0.625, 0.625, 0.1248], ["Si", 0.875, 0.875, 0.1248], ["Si", 0.9904, 0.0062, 0.0829], ["Si", 0.2471, 0.2531, 0.082], ["Si", 0.9974, 0.4994, 0.0823], ["Si", 0.2483, 0.7561, 0.0836], ["Si", 0.4956, 0.0009, 0.0817], ["Si", 0.7464, 0.2559, 0.0814], ["Si", 0.4954, 0.5036, 0.0818], ["Si", 0.7484, 0.7543, 0.0832], ["Si", 0.1228, 0.3774, 0.0389], ["Si", 0.3613, 0.1211, 0.0391], ["Si", 0.1147, 0.8779, 0.0436], ["Si", 0.3732, 0.6373, 0.0406], ["Si", 0.6215, 0.3836, 0.0382], ["Si", 0.8683, 0.1302, 0.0384], ["Si", 0.629, 0.8813, 0.0404], ["Si", 0.8685, 0.6259, 0.0419], ["Si", 0.0104, 0.2379, 0.997], ["Si", 0.2048, 0.0136, 0.9972], ["Si", 0.0066, 0.7385, 0.0025], ["Si", 0.2257, 0.5327, 0.0004], ["Si", 0.5041, 0.2366, 0.0006], ["Si", 0.7228, 0.0274, 0.9949], ["Si", 0.5226, 0.7439, 0.9982], ["Si", 0.7292, 0.534, 0.9958], ["O", 0.7967, 0.7911, 0.8848], ["O", 0.6348, 0.3025, 0.6615], ["Ga", 0.0445, 0.2459, 0.747], ["O", 0.3247, 0.3704, 0.5437], ["O", 0.0385, 0.1558, 0.6986], ["O", 0.5554, 0.0285, 0.4529], ["Ca", 0.3536, 0.7361, 0.5285], ["Ca", 0.6983, 0.8308, 0.7741], ["Ca", 0.104, 0.6085, 0.5921], ["O", 0.4722, 0.8092, 0.9569], ["O", 0.9532, 0.9584, 0.6432], ["O", 0.4591, 0.9201, 0.5586], ["O", 0.086, 0.41, 0.5714], ["Ca", 0.9307, 0.5346, 0.765], ["Ga", 0.7572, 0.133, 0.7611], ["O", 0.9494, 0.8041, 0.9632], ["Ga", 0.941, 0.0157, 0.6961], ["Ca", 0.5449, 0.7853, 0.8881], ["O", 0.7843, 0.4854, 0.9533], ["Ca", 0.2139, 0.6578, 0.8368], ["O", 0.1344, 0.3699, 0.8905], ["O", 0.8018, 0.0219, 0.804], ["Ca", 0.3349, 0.386, 0.9067], ["O", 0.5202, 0.4276, 0.878], ["O", 0.2458, 0.9455, 0.9551], ["Ca", 0.1593, 0.087, 0.4914], ["O", 0.5308, 0.9021, 0.746], ["O", 0.6347, 0.7063, 0.8288], ["Ga", 0.8678, 0.5557, 0.6608], ["O", 0.0207, 0.743, 0.4492], ["Ga", 0.5739, 0.8457, 0.5908], ["O", 0.3642, 0.6924, 0.783], ["O", 0.9998, 0.1976, 0.8385], ["O", 0.8718, 0.2617, 0.7592], ["Ga", 0.0032, 0.803, 0.7753], ["O", 0.8076, 0.5092, 0.7105], ["Ca", 0.6485, 0.3521, 0.9246], ["O", 0.0962, 0.6699, 0.7623], ["Ca", 0.4328, 0.0376, 0.9395], ["O", 0.1127, 0.1282, 0.9825], ["Ga", 0.4424, 0.093, 0.5577], ["O", 0.9734, 0.4264, 0.6538], ["Ca", 0.9492, 0.3786, 0.5152], ["O", 0.0568, 0.4984, 0.4649], ["Ca", 0.681, 0.3003, 0.5863], ["O", 0.295, 0.4809, 0.8227], ["Ga", 0.3415, 0.7301, 0.6369], ["O", 0.5598, 0.4726, 0.5708], ["O", 0.5079, 0.7812, 0.638], ["Ga", 0.4003, 0.4938, 0.6813], ["Ca", 0.2531, 0.5281, 0.7556], ["O", 0.4039, 0.1324, 0.6814], ["O", 0.398, 0.3977, 0.727], ["O", 0.289, 0.2512, 0.4621], ["O", 0.9849, 0.997, 0.4583], ["O", 0.1861, 0.1668, 0.7699], ["Ga", 0.6425, 0.1128, 0.4896], ["O", 0.2819, 0.1163, 0.5455], ["Ga", 0.3997, 0.467, 0.5844], ["Ca", 0.2017, 0.9162, 0.8736], ["Ca", 0.6245, 0.4049, 0.7298], ["O", 0.7539, 0.9948, 0.9489], ["Ca", 0.9844, 0.4844, 0.9169], ["O", 0.2851, 0.1077, 0.8856], ["O", 0.877, 0.5232, 0.8519], ["O", 0.1549, 0.6833, 0.533], ["Ca", 0.7346, 0.0293, 0.8828], ["O", 0.1359, 0.1277, 0.4221], ["Ga", 0.9553, 0.0406, 0.8304], ["Ga", 0.4807, 0.2453, 0.6486], ["Ga", 0.1975, 0.0028, 0.7751], ["O", 0.972, 0.9875, 0.8852], ["Ca", 0.1823, 0.3139, 0.8257], ["Ca", 0.4918, 0.5576, 0.8191], ["Ga", 0.0105, 0.319, 0.6129], ["O", 0.6209, 0.6234, 0.4359], ["O", 0.0864, 0.3976, 0.7649], ["O", 0.2851, 0.6192, 0.6777], ["Ca", 0.5865, 0.0162, 0.694], ["O", 0.7398, 0.8901, 0.6002], ["O", 0.7295, 0.8093, 0.685], ["Ga", 0.4093, 0.3221, 0.4958], ["O", 0.1121, 0.6343, 0.9869], ["Ca", 0.0782, 0.1802, 0.9073], ["Ga", 0.9257, 0.8473, 0.4765], ["Ga", 0.4097, 0.0737, 0.8478], ["Ga", 0.1187, 0.651, 0.4809], ["Ca", 0.9332, 0.0597, 0.5776], ["O", 0.4696, 0.447, 0.4636], ["O", 0.6194, 0.634, 0.9846], ["O", 0.3814, 0.8825, 0.4296], ["O", 0.6055, 0.1822, 0.7468], ["Ga", 0.9476, 0.8249, 0.9073], ["O", 0.2318, 0.852, 0.6394], ["Ga", 0.628, 0.686, 0.6673], ["O", 0.0736, 0.9297, 0.8079], ["O", 0.3353, 0.6262, 0.5903], ["O", 0.2884, 0.5177, 0.9562], ["O", 0.0448, 0.1959, 0.5311], ["Ga", 0.1862, 0.2572, 0.5611], ["O", 0.3324, 0.9656, 0.8098], ["O", 0.5285, 0.9946, 0.8786], ["Ca", 0.4024, 0.204, 0.7498], ["O", 0.4386, 0.2185, 0.8215], ["O", 0.5212, 0.1607, 0.6011], ["Ga", 0.6943, 0.5759, 0.5708], ["O", 0.9612, 0.6945, 0.6465], ["O", 0.6991, 0.2357, 0.8689], ["O", 0.5186, 0.2027, 0.5168], ["O", 0.7191, 0.03, 0.5304], ["O", 0.3436, 0.7579, 0.8784], ["O", 0.8077, 0.4683, 0.5537], ["O", 0.087, 0.7409, 0.891], ["O", 0.5433, 0.5746, 0.695], ["O", 0.2737, 0.6993, 0.4608], ["Ga", 0.8458, 0.8252, 0.6427], ["O", 0.9183, 0.8625, 0.5325], ["Ga", 0.5709, 0.3121, 0.8391], ["Ca", 0.8317, 0.2731, 0.6791], ["O", 0.9645, 0.2928, 0.9542], ["O", 0.7424, 0.2234, 0.4648], ["Ca", 0.8379, 0.3321, 0.8282], ["O", 0.787, 0.0668, 0.7086], ["O", 0.6431, 0.4091, 0.7995], ["O", 0.2538, 0.9097, 0.733], ["O", 0.8665, 0.7271, 0.7946], ["O", 0.9851, 0.8852, 0.7273], ["O", 0.8657, 0.2299, 0.609], ["Ca", 0.2176, 0.06, 0.6579], ["Ca", 0.1293, 0.767, 0.6937], ["O", 0.3876, 0.3905, 0.6356], ["O", 0.4609, 0.2702, 0.9541], ["O", 0.6407, 0.7325, 0.5498], ["Ca", 0.2692, 0.7308, 0.9402], ["O", 0.7306, 0.611, 0.6274], ["O", 0.1374, 0.2014, 0.6135], ["Ga", 0.7942, 0.6687, 0.845], ["Ga", 0.7536, 0.8666, 0.5396], ["Ga", 0.3879, 0.8447, 0.7649], ["O", 0.7655, 0.8052, 0.4624], ["O", 0.6039, 0.1247, 0.9894], ["O", 0.8917, 0.3681, 0.4337]]}, "structure_after_r2scan": {"lattice_angstrom": [[10.88, 0.0, 0.0], [0.0, 10.88, 0.0], [0.0, 0.0, 32.685]], "sites_fractional": [["Si", 0.0266, 0.0229, 0.4097], ["Si", 0.2449, 0.2291, 0.4134], ["Si", 0.9922, 0.4721, 0.4181], ["Si", 0.2893, 0.7683, 0.4157], ["Si", 0.4868, 0.978, 0.412], ["Si", 0.7813, 0.2677, 0.4188], ["Si", 0.5236, 0.5099, 0.4219], ["Si", 0.7205, 0.7266, 0.422], ["Si", 0.1332, 0.3752, 0.3747], ["Si", 0.383, 0.1233, 0.3721], ["Si", 0.1328, 0.8669, 0.3759], ["Si", 0.3872, 0.619, 0.3763], ["Si", 0.6334, 0.3745, 0.3785], ["Si", 0.8756, 0.1265, 0.3736], ["Si", 0.6273, 0.8646, 0.3745], ["Si", 0.8773, 0.6242, 0.382], ["Si", 0.0029, 0.2523, 0.3324], ["Si", 0.2502, 0.9985, 0.3324], ["Si", 0.9982, 0.747, 0.3355], ["Si", 0.2542, 0.5032, 0.3335], ["Si", 0.5065, 0.2548, 0.3337], ["Si", 0.7492, 0.9977, 0.3335], ["Si", 0.5012, 0.7466, 0.332], ["Si", 0.7541, 0.5034, 0.3352], ["Si", 0.125, 0.125, 0.2913], ["Si", 0.375, 0.375, 0.2913], ["Si", 0.125, 0.625, 0.2913], ["Si", 0.375, 0.875, 0.2913], ["Si", 0.625, 0.125, 0.2913], ["Si", 0.875, 0.375, 0.2913], ["Si", 0.625, 0.625, 0.2913], ["Si", 0.875, 0.875, 0.2913], ["Si", 0.0, 0.0, 0.2496], ["Si", 0.25, 0.25, 0.2496], ["Si", 0.0, 0.5, 0.2496], ["Si", 0.25, 0.75, 0.2496], ["Si", 0.5, 0.0, 0.2496], ["Si", 0.75, 0.25, 0.2496], ["Si", 0.5, 0.5, 0.2496], ["Si", 0.75, 0.75, 0.2496], ["Si", 0.125, 0.375, 0.208], ["Si", 0.375, 0.125, 0.208], ["Si", 0.125, 0.875, 0.208], ["Si", 0.375, 0.625, 0.208], ["Si", 0.625, 0.375, 0.208], ["Si", 0.875, 0.125, 0.208], ["Si", 0.625, 0.875, 0.208], ["Si", 0.875, 0.625, 0.208], ["Si", 0.0, 0.25, 0.1664], ["Si", 0.25, 0.0, 0.1664], ["Si", 0.0, 0.75, 0.1664], ["Si", 0.25, 0.5, 0.1664], ["Si", 0.5, 0.25, 0.1664], ["Si", 0.75, 0.0, 0.1664], ["Si", 0.5, 0.75, 0.1664], ["Si", 0.75, 0.5, 0.1664], ["Si", 0.125, 0.125, 0.1248], ["Si", 0.375, 0.375, 0.1248], ["Si", 0.125, 0.625, 0.1248], ["Si", 0.375, 0.875, 0.1248], ["Si", 0.625, 0.125, 0.1248], ["Si", 0.875, 0.375, 0.1248], ["Si", 0.625, 0.625, 0.1248], ["Si", 0.875, 0.875, 0.1248], ["Si", 0.991, 0.0054, 0.0832], ["Si", 0.2472, 0.252, 0.082], ["Si", 0.9976, 0.4988, 0.0824], ["Si", 0.249, 0.7551, 0.0838], ["Si", 0.496, 0.0002, 0.0821], ["Si", 0.7468, 0.2548, 0.0814], ["Si", 0.4964, 0.5025, 0.0818], ["Si", 0.7489, 0.7532, 0.0835], ["Si", 0.1217, 0.3751, 0.039], ["Si", 0.3617, 0.1187, 0.0394], ["Si", 0.1149, 0.8762, 0.044], ["Si", 0.3731, 0.6349, 0.0409], ["Si", 0.6212, 0.3811, 0.038], ["Si", 0.8676, 0.1275, 0.0386], ["Si", 0.6278, 0.8791, 0.041], ["Si", 0.8677, 0.6237, 0.042], ["Si", 0.01, 0.2342, 0.9976], ["Si", 0.2062, 0.0114, 0.9979], ["Si", 0.0071, 0.7359, 0.0032], ["Si", 0.2257, 0.5294, 0.0012], ["Si", 0.5047, 0.2325, 0.001], ["Si", 0.7225, 0.023, 0.9959], ["Si", 0.5225, 0.7409, 0.9992], ["Si", 0.7285, 0.5311, 0.9959], ["O", 0.8002, 0.7851, 0.8838], ["O", 0.6362, 0.2943, 0.6611], ["Ga", 0.0466, 0.2367, 0.7467], ["O", 0.3236, 0.3632, 0.5428], ["O", 0.0384, 0.1498, 0.6976], ["O", 0.5516, 0.0293, 0.4521], ["Ca", 0.3457, 0.7368, 0.5282], ["Ca", 0.692, 0.8297, 0.7812], ["Ca", 0.0943, 0.5979, 0.5885], ["O", 0.471, 0.8061, 0.9578], ["O", 0.9512, 0.9555, 0.6409], ["O", 0.4609, 0.9167, 0.5573], ["O", 0.08, 0.4025, 0.5658], ["Ca", 0.9304, 0.5237, 0.7629], ["Ga", 0.7607, 0.1265, 0.76], ["O", 0.9509, 0.7999, 0.9633], ["Ga", 0.9416, 0.0086, 0.6942], ["Ca", 0.5448, 0.7748, 0.8905], ["O", 0.7834, 0.4831, 0.953], ["Ca", 0.2157, 0.6472, 0.8391], ["O", 0.1354, 0.3608, 0.891], ["O", 0.8038, 0.0153, 0.8035], ["Ca", 0.3358, 0.3803, 0.9079], ["O", 0.522, 0.4168, 0.878], ["O", 0.2466, 0.944, 0.9555], ["Ca", 0.1611, 0.077, 0.4899], ["O", 0.5323, 0.8876, 0.746], ["O", 0.634, 0.6929, 0.8312], ["Ga", 0.8671, 0.5497, 0.6577], ["O", 0.0176, 0.734, 0.4466], ["Ga", 0.5778, 0.8417, 0.5884], ["O", 0.3628, 0.6825, 0.7844], ["O", 0.0023, 0.1875, 0.8386], ["O", 0.875, 0.2543, 0.7596], ["Ga", 0.9995, 0.7938, 0.7734], ["O", 0.8126, 0.4951, 0.7075], ["Ca", 0.65, 0.3437, 0.926], ["O", 0.0923, 0.6608, 0.7596], ["Ca", 0.4345, 0.0305, 0.9403], ["O", 0.1135, 0.1254, 0.9831], ["Ga", 0.4423, 0.0892, 0.5561], ["O", 0.973, 0.4233, 0.6478], ["Ca", 0.9408, 0.3657, 0.5111], ["O", 0.0563, 0.4924, 0.4637], ["Ca", 0.6771, 0.297, 0.5845], ["O", 0.2956, 0.4703, 0.8231], ["Ga", 0.3398, 0.7231, 0.6351], ["O", 0.5553, 0.4686, 0.5696], ["O", 0.5077, 0.7679, 0.6336], ["Ga", 0.404, 0.4895, 0.6813], ["Ca", 0.253, 0.5206, 0.7561], ["O", 0.4055, 0.1259, 0.681], ["O", 0.4009, 0.3929, 0.7271], ["O", 0.2883, 0.2469, 0.4615], ["O", 0.9849, 0.992, 0.4569], ["O", 0.1865, 0.1559, 0.7695], ["Ga", 0.6422, 0.1123, 0.488], ["O", 0.2815, 0.1087, 0.544], ["Ga", 0.3955, 0.461, 0.5836], ["Ca", 0.2017, 0.9085, 0.8739], ["Ca", 0.628, 0.3959, 0.7287], ["O", 0.7536, 0.9863, 0.95], ["Ca", 0.9851, 0.4752, 0.9182], ["O", 0.2854, 0.0998, 0.8845], ["O", 0.8796, 0.5143, 0.8526], ["O", 0.1486, 0.6821, 0.5315], ["Ca", 0.7365, 0.0217, 0.8848], ["O", 0.1336, 0.1267, 0.4218], ["Ga", 0.957, 0.0309, 0.8303], ["Ga", 0.4815, 0.2388, 0.6481], ["Ga", 0.1979, 0.9915, 0.7748], ["O", 0.9742, 0.9793, 0.8851], ["Ca", 0.1855, 0.3019, 0.8266], ["Ca", 0.4928, 0.5451, 0.8194], ["Ga", 0.0071, 0.312, 0.6078], ["O", 0.6189, 0.6218, 0.4362], ["O", 0.0885, 0.3883, 0.7647], ["O", 0.2893, 0.6151, 0.6774], ["Ca", 0.5881, 0.006, 0.6947], ["O", 0.7421, 0.8843, 0.5963], ["O", 0.7263, 0.8073, 0.6805], ["Ga", 0.4089, 0.3192, 0.4946], ["O", 0.1127, 0.6315, 0.988], ["Ca", 0.0796, 0.1718, 0.9085], ["Ga", 0.9292, 0.8418, 0.4745], ["Ga", 0.4112, 0.0635, 0.8477], ["Ga", 0.1176, 0.645, 0.4792], ["Ca", 0.9162, 0.0468, 0.573], ["O", 0.4684, 0.4455, 0.463], ["O", 0.6195, 0.6322, 0.9846], ["O", 0.377, 0.8856, 0.429], ["O", 0.6067, 0.1712, 0.7468], ["Ga", 0.9492, 0.8176, 0.9077], ["O", 0.2351, 0.8491, 0.639], ["Ga", 0.628, 0.6798, 0.6647], ["O", 0.0723, 0.9184, 0.807], ["O", 0.3256, 0.6179, 0.589], ["O", 0.2859, 0.5135, 0.9563], ["O", 0.043, 0.1846, 0.5294], ["Ga", 0.1848, 0.2505, 0.5581], ["O", 0.3328, 0.9555, 0.8097], ["O", 0.5297, 0.9844, 0.8787], ["Ca", 0.4038, 0.1975, 0.7494], ["O", 0.4424, 0.2075, 0.8211], ["O", 0.5188, 0.1568, 0.6], ["Ga", 0.6909, 0.5694, 0.5681], ["O", 0.959, 0.6902, 0.6441], ["O", 0.7017, 0.2265, 0.8696], ["O", 0.5194, 0.201, 0.5162], ["O", 0.7176, 0.0206, 0.527], ["O", 0.344, 0.7504, 0.8799], ["O", 0.8035, 0.4602, 0.5513], ["O", 0.0885, 0.7337, 0.8915], ["O", 0.5482, 0.5689, 0.6944], ["O", 0.2709, 0.7029, 0.4607], ["Ga", 0.8449, 0.8218, 0.6394], ["O", 0.9148, 0.8535, 0.5302], ["Ga", 0.5739, 0.3011, 0.8394], ["Ca", 0.8359, 0.2668, 0.6759], ["O", 0.9626, 0.2855, 0.9542], ["O", 0.7453, 0.2232, 0.4648], ["Ca", 0.8412, 0.3231, 0.8291], ["O", 0.7889, 0.0629, 0.7072], ["O", 0.6458, 0.3976, 0.7993], ["O", 0.2549, 0.897, 0.7332], ["O", 0.8632, 0.7174, 0.7936], ["O", 0.9868, 0.8789, 0.7257], ["O", 0.8628, 0.2224, 0.6055], ["Ca", 0.2179, 0.0582, 0.6546], ["Ca", 0.1305, 0.76, 0.6922], ["O", 0.3912, 0.3866, 0.6355], ["O", 0.4604, 0.2652, 0.9543], ["O", 0.6379, 0.7251, 0.5471], ["Ca", 0.2689, 0.7279, 0.9421], ["O", 0.7294, 0.6025, 0.6249], ["O", 0.1413, 0.2046, 0.6118], ["Ga", 0.7964, 0.6585, 0.8454], ["Ga", 0.7473, 0.8538, 0.5312], ["Ga", 0.3877, 0.8329, 0.7648], ["O", 0.7628, 0.8015, 0.4642], ["O", 0.6053, 0.1219, 0.9888], ["O", 0.8902, 0.3669, 0.4323]]}, "definitions": "The barrier for holes is the channel's valence edge less the insulator's, and that for electrons is the insulator's conduction edge less the channel's. By our own rule, the glass's valence edge passes over one filled level for every 20 anions, which in oxides usually puts it 0.2 to 0.7 eV under the highest, and with nitrogen can put it further. Its conduction edge passes over up to as many empty levels that are spread over fewer than ten atoms.", "run_times": ["r²SCAN and HSE06 on the channel's crystal in our DFT code (8 atoms): 26 s on 16 vCPUs (Intel Xeon).", "melt, quench and vibrations of the glass with PET-MAD, 6 runs (117 atoms): 2,626 to 3,286 s each on 4 vCPUs (AMD EPYC).", "r²SCAN relaxation of the glass in our DFT code, 6 runs (117 atoms): 103 to 549 s each on 16 vCPUs (AMD EPYC, Intel Xeon).", "levels of the glass in our DFT code, once with HSE06 and twice with dielectric-dependent PBE0, 6 runs (117 atoms): 407 to 944 s each on 16 vCPUs (AMD EPYC, Intel Xeon).", "melt and quench of the insulator on the channel with PET-MAD, 10 runs (230 atoms): 613 to 1,290 s each on 16 vCPUs (AMD EPYC, Intel Xeon).", "r²SCAN relaxation of the stack in our DFT code, 10 runs (230 atoms): 134 to 285 s each on 16 vCPUs (AMD EPYC, Intel Xeon)."]}